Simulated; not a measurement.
{"formula": "CsBrF6", "space_group": "R-3", "property": "Seebeck coefficient against doping and temperature", "of": {"carriers": "holes"}, "method": {"name": "Boltzmann equation at a constant relaxation time, on r²SCAN's bands with spin–orbit coupling", "program": "The DFT code and BoltzTraP2 26.3.1", "known_error": "In our only tests with gaps over 1 eV in r²SCAN, on three oxides and TiCoSb, whose gaps reach 2.2 eV, it fell short of all 14 measured coefficients, typically by a third."}, "notes": ["BoltzTraP2 interpolated the bands from 64 k-points that symmetry leaves distinct, and misses further points near the edges by about 1 meV.", "Each mass is that of one parabolic band with as many holes and the same conductivity or Seebeck coefficient.", "The values without an axis are for grains of all orientations side by side.", "While one sign of carrier conducts, the coefficient depends on how the relaxation time changes with energy, and not on its length. The second set of values has scattering in proportion to the density of states, which in doped crystals missed measurements by more, nearly always falling short, and sometimes had the wrong sign.", "Doping only moves the Fermi level in the static crystal's bands, which is crude at 10²¹ per cm³. Phonon drag and polarons are left out, and whether the crystal can be so doped or so heated isn't calculated.", "The remaining notes are on the crystal's structure and ground state.", "The gap of a halide in r²SCAN is typically 25 to 35% too narrow, by our tests."], "caution": "Some of these results are doubtful; see the notes after them.", "structure": {"cell": {"a": 7.886, "c": 8.006}, "sites": [["Cs", "3a", 0, 0, 0], ["Br", "3b", 0, 0, 0.5], ["F", "18f", 0.0521, 0.2139, 0.6377]], "relaxed_in": "r²SCAN", "starting_structure": "a measured one from the Crystallography Open Database"}, "values": {"net_doping_per_cm3": [1e+18, 1e+19, 1e+20, 1e+21], "seebeck_coefficient_microvolt_per_K": {"300 K": [806, 608, 409, 211], "600 K": [834, 635, 436, 235], "900 K": [838, 639, 440, 238]}, "seebeck_coefficient_with_scattering_by_density_of_states_microvolt_per_K": {"300 K": [815, 617, 421, 241], "600 K": [895, 697, 498, 301], "900 K": [892, 693, 494, 293]}, "seebeck_coefficient_by_axis_microvolt_per_K": {"a": {"300 K": [804, 605, 407, 209], "600 K": [833, 634, 436, 234], "900 K": [837, 639, 440, 237]}, "c": {"300 K": [815, 616, 418, 219], "600 K": [837, 638, 440, 238], "900 K": [840, 641, 442, 239]}}, "conductivity_over_relaxation_time_1e18_per_ohm_m_s": {"300 K": [0.0021, 0.021, 0.2, 1.9], "600 K": [0.0012, 0.012, 0.12, 1.1], "900 K": [0.0009, 0.009, 0.089, 0.85]}, "conductivity_over_relaxation_time_by_axis_1e18_per_ohm_m_s": {"a": {"300 K": [0.0025, 0.025, 0.24, 2.2], "600 K": [0.0014, 0.014, 0.14, 1.3], "900 K": [0.0011, 0.011, 0.11, 1.0]}, "c": {"300 K": [0.0013, 0.013, 0.12, 1.2], "600 K": [0.00077, 0.0077, 0.077, 0.73], "900 K": [0.00058, 0.0058, 0.058, 0.55]}}, "fermi_level_below_the_valence_band_top_eV": {"300 K": [-0.2, -0.14, -0.08, -0.01], "600 K": [-0.44, -0.32, -0.2, -0.08], "900 K": [-0.68, -0.5, -0.32, -0.14]}, "conductivity_mass_in_electron_masses": {"300 K": [14, 14, 14, 15], "600 K": [23, 23, 23, 25], "900 K": [31, 31, 32, 33]}, "seebeck_mass_in_electron_masses": {"300 K": [11, 11, 11, 11], "600 K": [7.0, 7.0, 6.9, 6.5], "900 K": [4.8, 4.8, 4.8, 4.4]}, "highest_power_factor_over_relaxation_time_1e10_W_per_m_K2_s": {"300 K": 8.3, "600 K": 6.3, "900 K": 4.8}, "doping_at_that_power_factor_per_cm3": {"300 K": 1e+21, "600 K": 1e+21, "900 K": 1e+21}, "seebeck_coefficient_at_that_power_factor_microvolt_per_K": {"300 K": 211, "600 K": 235, "900 K": 238}, "gap_of_these_bands_eV": 4.12}, "ground_state": {"method": "r²SCAN", "program": "dft", "energy_above_hull_meV_per_atom": 0, "magnetic_order": "none"}, "notes_on_the_results": {"notes": ["The holes are so heavy that they may hop rather than move in bands, which the calculation assumes.", "The bands have a gap of 4.12 eV, against a gap of 4.33 eV without spin–orbit coupling.", "Within 0.3 eV of their top, the valence bands have maxima at the zone-boundary point k = (0.5, 0, 0.5) (3 valleys). Here k is in the reciprocal axes of the conventional cell. Valleys with a barrier of under 15 meV between them count as one.", "The highest power factor is sought among the dopings of 10¹⁷ to 10²¹ per cm³ that give the coefficient the carriers' own sign, and leave the Fermi level within 0.5 eV of the gap. At 300, 600 and 900 K it is still rising at one of those limits."]}, "run_times": {"this_property": ["r²SCAN+SOC single point with band energies, 2 runs (8 atoms, 81 k-points): 8 s (bands at 50 k-points) and 8 s (bands at 38 k-points) on 16 vCPUs (AMD EPYC).", "BoltzTraP2, band interpolation and Boltzmann transport (8 atoms, 4 bands, 64 irreducible k-points): 3 s on 4 vCPUs (AMD EPYC).", "BoltzTraP2, band interpolation and search for valleys (8 atoms, 4 bands, 64 irreducible k-points): 2 s on 4 vCPUs (AMD EPYC).", "Together these used 4.6 vCPU-minutes."]}}